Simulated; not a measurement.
{"formula": "BiInO2", "space_group": "P6_3/mmc", "property": "plasma frequency and Fermi velocity", "method": {"name": "r²SCAN", "program": "The DFT code and BoltzTraP2 26.3.1", "known_error": "In our tests on 28 metals, its plasma frequencies missed the measured ones by 13% in the median and were mostly too high, most of all in the magnets Fe and FeSn, at 1.7 and 2.6 times the measured."}, "notes": ["BoltzTraP2 interpolated the bands from 2168 irreducible k-points. The sums over the Fermi surface are at 300 K, without spin–orbit coupling. The plasma frequency is Drude's, unscreened. All electrons are taken to have one mean free path λ, which isn't calculated. Correlations that make electrons heavier are left out."], "structure": {"cell": {"a": 3.347, "c": 13.818}, "sites": [["Bi", "2c", "1/3", "2/3", 0.25], ["In", "2a", 0, 0, 0], ["O", "4f", "1/3", "2/3", 0.0779]], "relaxed_in": "r²SCAN", "starting_structure": "a calculated one from the Alexandria database"}, "values": {"plasma_frequency_eV": 6.46, "rms_fermi_velocity_1e5_m_per_s": 14.3, "resistivity_times_mean_free_path_1e-16_ohm_m2": 17.2, "lowest_plasma_frequency_eV": 2.74, "highest_plasma_frequency_eV": 7.67, "resistivity_times_mean_free_path_along_best_axis_1e-16_ohm_m2": 12.5, "resistivity_times_mean_free_path_along_worst_axis_1e-16_ohm_m2": 71.2}, "ground_state": {"method": "r²SCAN", "program": "dft", "energy_above_hull_meV_per_atom": 67, "magnetic_order": "none"}, "notes_on_the_results": {"notes": ["The plasma frequency is 7.67 eV in the ab plane and 2.74 along c, with a root mean square of 6.46.", "The resistivity times λ is 12.5 × 10⁻¹⁶ Ω m² in the ab plane and 71.2 along c, with a harmonic mean of 17.2.", "The remaining notes are on the crystal's structure and ground state.", "Spin–orbit coupling takes the ground state's density of states at the Fermi level from 0.13 to 0.16 per eV per atom."]}, "run_times": {"this_property": ["r²SCAN single point with band energies, 2 runs (8 atoms, 432 k-points): 12 s (bands at 72 k-points) and 17 s (bands at 132 k-points) on 4 vCPUs (AMD EPYC).", "r²SCAN single point with band energies, 7 runs (8 atoms, 432 k-points): from 6 s (bands at 300 k-points) to 20 s (bands at 2,168 k-points) on 16 vCPUs (AMD EPYC), summing to 70 s.", "BoltzTraP2, band interpolation and Boltzmann transport, 5 runs (8 atoms, 4 bands): from 8 s (72 irreducible k-points) to 40 s (2,168 irreducible k-points) on 4 vCPUs (Intel Xeon), summing to 79 s.", "Together these used 26 vCPU-minutes."]}}